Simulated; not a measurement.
{"material": "amorphous Co₇₇Ta₁₆B₇", "nominal_atomic_percent": {"B": 7.0, "Co": 77.0, "Ta": 16.0}, "how_its_cells_were_made": "The learned potential PET-OMat-S 1.0 cooled 4 melts of about 100 atoms (starting temperature 3800 to 4200 K) at 110 to 120 K/ps, with its pressure corrected to DFT's, to 45% of their starting temperature, and then to 300 K in a few ps. VASP, in r²SCAN at one k-point, with collinear spin from a ferromagnetic start, then relaxed each glass's atoms and volume at 0 K. So fast a quench leaves more disorder than a real glass has, and the composition may really crystallise or unmix.", "cell": "Number 3 of 4. One cell's values scatter about the glass's.", "atoms_in_the_cell": {"B": 7, "Co": 77, "Ta": 16}, "structure": {"method": "A learned potential's quench, relaxed in r²SCAN by VASP.", "cubic_cell_side_angstrom": 10.521, "positions_angstrom": {"B": [[2.33, 1.79, 7.08], [5.85, 7.1, 7.27], [8.06, 6.96, 3.51], [10.02, 4.96, 0.95], [8.97, 9.61, 7.68], [5.21, 6.84, 10.32], [4.32, 4.65, 8.42]], "Co": [[2.41, 5.27, 7.68], [1.01, 2.07, 3.81], [6.26, 4.86, 7.66], [2.93, 5.73, 10.2], [3.03, 2.89, 3.35], [3.29, 3.52, 9.68], [4.3, 0.66, 7.37], [5.22, 2.37, 0.68], [0.45, 1.96, 6.13], [1.27, 4.11, 0.25], [1.14, 0.66, 8.28], [1.97, 7.44, 8.84], [0.09, 10.45, 4.84], [9.7, 3.73, 9.7], [3.51, 8.17, 10.4], [7.73, 8.51, 2.06], [3.79, 3.12, 7.23], [1.18, 8.36, 5.02], [5.29, 4.88, 10.24], [7.24, 8.76, 7.03], [5.38, 8.0, 5.56], [9.21, 1.81, 4.06], [1.06, 6.75, 0.67], [7.6, 0.13, 3.4], [6.08, 2.42, 6.62], [6.52, 4.42, 5.15], [2.89, 8.72, 2.23], [3.55, 4.11, 1.42], [3.12, 1.27, 9.43], [4.4, 6.62, 8.53], [6.03, 6.45, 3.75], [6.5, 0.2, 1.18], [0.37, 0.1, 2.46], [6.9, 2.24, 4.39], [9.48, 6.57, 2.1], [0.15, 4.43, 6.88], [4.69, 3.14, 4.89], [2.21, 3.66, 5.56], [8.66, 5.2, 8.14], [1.35, 3.09, 8.4], [8.96, 6.38, 10.35], [1.15, 7.43, 2.91], [8.97, 7.47, 8.03], [3.01, 9.59, 8.57], [6.82, 6.8, 9.08], [0.52, 9.07, 7.58], [5.32, 8.93, 8.28], [1.75, 5.91, 5.18], [9.95, 8.68, 1.15], [5.38, 2.59, 8.91], [8.91, 0.24, 1.4], [3.73, 4.99, 3.75], [0.35, 1.68, 10.3], [0.42, 6.75, 6.93], [3.98, 10.44, 1.02], [10.44, 8.05, 9.56], [10.39, 3.99, 4.58], [9.68, 8.69, 3.53], [9.73, 10.37, 9.41], [5.72, 4.09, 2.49], [9.99, 6.42, 4.53], [3.25, 1.44, 5.3], [7.51, 8.64, 4.56], [7.57, 3.19, 8.59], [8.44, 0.31, 5.89], [9.61, 1.94, 8.16], [1.95, 10.37, 6.29], [8.2, 1.66, 10.29], [3.6, 9.63, 4.75], [6.8, 6.47, 1.28], [9.47, 8.55, 5.92], [5.3, 0.27, 9.68], [2.53, 0.31, 3.15], [7.42, 2.21, 2.12], [3.44, 7.28, 4.17], [0.43, 5.61, 9.09], [5.68, 8.59, 0.54]], "Ta": [[8.48, 3.26, 6.19], [8.21, 4.59, 3.39], [5.87, 0.0, 5.5], [7.8, 9.0, 9.91], [5.35, 8.93, 3.04], [7.7, 6.41, 5.93], [4.46, 5.53, 6.04], [9.93, 2.76, 1.79], [7.24, 0.69, 8.07], [1.52, 9.78, 0.12], [3.07, 7.98, 6.66], [7.57, 4.16, 0.48], [4.21, 6.47, 1.85], [4.97, 1.34, 3.01], [2.34, 1.95, 1.22], [1.31, 4.9, 2.7]]}}, "density": {"method": "The volume that VASP's r²SCAN gave after the learned potential's quench.", "known_error": "Against 31 measured amorphous metals it was 3% high on average, and its root-mean-square error in a change was 9%.", "g_per_cm3": 10.7}}